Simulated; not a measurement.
{"formula": "BaNi2Ge2", "space_group": "Pnma", "property": "Bader charges", "method": {"name": "r²SCAN, with Bader's analysis of the density", "program": "our DFT code", "known_error": "In our tests on over 100 crystals, our DFT code's and VASP's mean charges of an element differed by 0.01 e in the median, and by about 0.3 e at most, in perchlorates, where our DFT code's match a calculation with all the electrons."}, "notes": ["A Bader charge is not an oxidation state: in a salt it's usually smaller, and in an alloy it also counts how the atoms share the space.", "Our own script averages the atoms' charges, and gives any maximum of the density on a bond between two like atoms of a non-metal or metalloid to those atoms.", "Electrons between the atoms, as in an electride, count as an atom's unless the density has a maximum there."], "values": {"mean_charges_e": {"Ba": 1.29, "Ni": -0.3, "Ge": -0.34}, "mean_basin_volumes_Å3": {"Ba": 27.3, "Ni": 15.2, "Ge": 22.4}}, "structure": {"cell": {"a": 8.301, "b": 11.578, "c": 4.265}, "sites": [["Ba", "4c", 0.1407, 0.25, 0.2429], ["Ni", "8d", 0.1451, 0.5018, 0.8468], ["Ge", "8d", 0.0988, 0.5774, 0.3376]], "relaxed_in": "r²SCAN", "starting_structure": "a calculated one from the Open Quantum Materials Database"}, "ground_state": {"method": "r²SCAN", "program": "our DFT code", "energy_above_hull_meV_per_atom": 0, "magnetic_order": "none"}, "run_times": {"this_property": ["Our DFT code, r²SCAN single point with Bader charges (20 atoms, 216 k-points): 21 s on 16 vCPUs (AMD EPYC)."]}}